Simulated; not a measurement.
{"formula": "Be2Ge2AsP3", "space_group": "C2", "property": "point defect", "of": {"defect": "C on As's site"}, "method": {"name": "r²SCAN supercell at one k-point, searched from several starting structures in PBEsol, corrected for its size, and set against HSE06's band edges", "program": "VASP 6.6.1, with our DFT code for the band edges and the permittivity, and pydefect 0.10.1 for the correction", "known_error": "Twenty-four acceptors' levels were 0.26 eV from measured ones on average, and mostly too deep; formation energies were 0.5 eV off for Schottky and Frenkel pairs, nearly all in halides, and a like calculation of neutral oxygen vacancies was 0.8 eV off."}, "notes": ["Charges from +1 to −1 were calculated, in a supercell of 48 atoms whose images lie 9.8 Å apart. There, at one mean-value k-point, away from Γ, VASP relaxed eight defect structures with PBEsol, and then, with r²SCAN, the best at each charge that the defect held. A relaxation stops, often at its first step in the second functional, once it is predicted to gain under 4 meV more in the first or 8 meV in the second, and that gain is counted. One that runs out of steps may have up to 50 meV left. The size correction (after Kumagai and Oba) uses a static permittivity of 11.0 to 11.3 by axis.", "Only the nearest neighbours are listed, so longer bonds may be left out."], "structure": {"cell": {"a": 11.739, "b": 5.235, "c": 5.241, "beta": 116.47}, "sites": [["Be", "4c", 0.1283, 0, 0.87], ["Ge", "4c", 0.1265, 0.513, 0.3815], ["As", "2a", 0, 0.2265, 0], ["P", "2b", 0, 0.7838, 0.5], ["P", "4c", 0.2499, 0.2571, 0.7739]], "relaxed_in": "r²SCAN", "starting_structure": "a calculated one from the Open Quantum Materials Database"}, "values": {"host_band_gap_eV": 1.48, "stable_charges": [0, -1], "transition_levels": [{"charges": "0/-1", "above_valence_band_eV": 0.04, "below_conduction_band_eV": 1.45, "kind": "shallow acceptor"}], "formation_energy_with_fermi_level_at_valence_band_top_eV": {"0": 2.58, "-1": 2.62}, "formation_energy_with_fermi_level_in_mid_gap_eV": 1.88, "growth_for_these_energies": {"favours_the_defect": "most", "chemical_potentials_from_elements_at_0_K_eV": {"C": 0.0, "As": -0.27}, "in_equilibrium_with": ["elemental C", "elemental Ge", "solid BeGeAs₂ from the Materials Project", "solid Be₂C from the Materials Project"]}}, "ground_state": {"method": "r²SCAN", "program": "our DFT code", "energy_above_hull_meV_per_atom": 4, "magnetic_order": "none"}, "notes_on_the_results": {"notes": ["Aligned by the mean electrostatic potential, HSE06's valence-band top lies 0.26 eV below r²SCAN's, and its conduction-band bottom 0.17 eV above r²SCAN's, whose gap is 1.04 eV with the supercell's settings. Unless it is said below, a deep level stays put while those edges move, so its depth changes by that edge's shift.", "The level (0/−1) is shallow: no deeper state of its hole was found by a search that began in PBEsol, and a hydrogen-like model with a calculated band mass of 0.32 free-electron masses binds it by roughly 0.036 eV.", "At a charge of −1, it has 2 Be at 1.85 Å and 2 Ge at 1.99 Å, where As had 2 Be at 2.25 Å and 2 Ge at 2.41 Å.", "These energies put the crystal 4 meV per atom above its competing phases of other formulas, which is within the functional's error, so it is taken as level with them, which narrows the chemical potentials' range or fixes them.", "The remaining notes are on the crystal's structure and ground state.", "At its size, the gap in r²SCAN is typically 20 to 40% too narrow, by our tests, and can be under half the real one."]}, "run_times": {"this_property": ["Our DFT code, r²SCAN single point, 2 runs (8 atoms): 6 s (72 k-points) and 11 s (245 k-points) on 4 vCPUs (AMD EPYC).", "Our DFT code, HSE06 single point with band energies (8 atoms, 5×5×5 k-mesh, bands at 3 k-points): 60 s on 16 vCPUs (AMD EPYC).", "Our DFT code, r²SCAN single point with band energies (8 atoms, 128 k-points, bands at 4 k-points): 6 s on 4 vCPUs (AMD EPYC 9R45).", "Our DFT code, r²SCAN DFPT Γ-point phonons, permittivity and Born charges with their ground state (8 atoms, 147 k-points, 9×9×9 k-mesh for the density and further k-points of its own for the field's response): 51 s on 16 vCPUs (AMD EPYC).", "pydefect, finite-size charge corrections, 7 runs: 2 to 3 s each on 4 vCPUs, summing to 16 s.", "Its runs, timed or not, include those on the perfect crystal, and any on an element, but not those behind its hull of competing phases."]}}